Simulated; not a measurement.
{"formula": "V4Ru3Pt2", "space_group": "C2/m", "property": "Mössbauer parameters", "of": {"nucleus": "99Ru"}, "method": {"name": "r²SCAN", "program": "dft", "known_error": "In our tests its isomer shifts missed 11 measured ones by 0.06 mm/s on average, of a range of 1.9."}, "notes": ["The parameters are for atoms at rest. Velocities are for the γ ray of 89.4 keV. The coupling is eQVzz, for the excited level's tabulated quadrupole moment Q of +231 mb (Stone, IAEA, INDC(NDS)-0833, 2021). A site's number counts its element's sites in the structure's order.", "The hyperfine field rests on the calculated magnetic order, leaves out its orbital and dipolar parts, which can be as large, and isn't given as a value. In our tests on two oxides, with parallel spins, it was 0.9 and 2.9 times the measured one.", "The isomer shift is against Ru metal, from the density at the nucleus by a straight line that is fitted to the measured shifts of 11 sites. Four of those are complex ions, which we calculated in salts of our own choice. We haven't compared this nucleus's calculated couplings with measured ones.", "Spin–orbit coupling is left out, which can move the gradients at and beside Pt. In our tests it moved some heavy elements' by next to nothing, and Bi's in Bi₂Se₃ by over half.", "The gradients are those of the magnetic state, whose order, uneven filling of the orbitals or slight distortion can give a site a gradient or an asymmetry that the structure's symmetry forbids.", "Where the asymmetry is near 1, the signs and Vzz's axis say little.", "The remaining notes are on the crystal's structure and ground state.", "r²SCAN can give a metal moments that are too large, or that the real one lacks, and can choose the wrong order."], "caution": "Some of these results are doubtful; see the notes after them.", "values": {"sites": {"Ru1": {"isomer_shift_mm_per_s": -0.03, "quadrupole_coupling_mm_per_s": 0.31, "Vzz_1e21_V_per_m2": 4.04, "asymmetry": 0.24, "Vzz_axis": "at 48° to its shortest bond (to V)", "contact_hyperfine_field_T": null}, "Ru2": {"isomer_shift_mm_per_s": 0.01, "quadrupole_coupling_mm_per_s": 0.23, "Vzz_1e21_V_per_m2": 2.98, "asymmetry": 0.97, "contact_hyperfine_field_T": null}}, "mean_isomer_shift_mm_per_s": 0.0}, "structure": {"cell": {"a": 8.358, "b": 3.876, "c": 7.946, "beta": 104.4}, "sites": [["V", "4i", 0.0105, 0, 0.3443], ["V", "4i", 0.3385, 0, 0.1127], ["Ru", "2a", 0, 0, 0], ["Ru", "4i", 0.3367, 0, 0.4348], ["Pt", "4i", 0.3326, 0, 0.7794]], "relaxed_in": "r²SCAN", "starting_structure": "a calculated one from the Alexandria database"}, "ground_state": {"method": "r²SCAN", "program": "dft", "energy_above_hull_meV_per_atom": 137, "magnetic_order": "ferromagnetic"}, "notes_on_the_results": {"notes": ["At Ru1 the calculation gives a contact hyperfine field of −7.7 T, counted as positive along the crystal's net spin moment.", "At Ru2 the asymmetry is so near 1 that the quadrupole coupling and Vzz have no sign.", "At Ru2 the calculation gives a contact hyperfine field of −1.0 T, counted as positive along the crystal's net spin moment.", "By Löwdin's projections, Ru1's d orbitals hold 7.41 electrons, and dxy + dx²−y² − (dxz + dyz)/2 − dz² is −0.01, with z along the axis of Vzz; Ru2's d orbitals hold 7.33 electrons, and dxy + dx²−y² − (dxz + dyz)/2 − dz² is +0.01, with z along the axis of Vzz. These counts move charge from anions to cations, so they compare only between sites with like neighbours, and to about 0.03 electron. A positive imbalance makes Vzz more positive, but uneven p orbitals, which aren't counted, often outweigh it."]}, "run_times": {"this_property": ["r²SCAN single point with electric field gradients, 2 runs (9 atoms, spin-polarised): 67 s (1,536 k-points) and 2.4 min (3,456 k-points) on 16 vCPUs (AMD EPYC).", "r²SCAN single point (9 atoms, 960 k-points, spin-polarised): 2.8 min on 16 vCPUs (Intel Xeon).", "Together these used 99 vCPU-minutes."]}}